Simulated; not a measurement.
{"formula": "La4RhPS2", "space_group": "P2/m", "property": "optical response and colour of a metal", "method": {"name": "r²SCAN+rVV10", "program": "dft", "known_error": "In our tests on 21 metals, its reflectance near 633 nm missed the measured one by 4 percentage points in the median, but by 19 to 28 in copper, TiN and AuAl₂, and in an earlier test by 38 in VN."}, "notes": ["The spectrum is that of independent particles, without local fields or spin–orbit coupling. The free electrons' damping isn't calculated, but taken as 0.1 eV. The transitions between bands are smeared by 0.1 eV, and their lifetimes, which would smooth peaks and dips, are left out.", "A reflectance is a flat surface's at normal incidence, and the colour is that of its mirror reflection in daylight. They and ε are means over polarisations. The film is free-standing and has that mean ε, and the sunlight is AM1.5G. The sphere is far smaller than the wavelength, and a value for a range is a mean over photon energy.", "r²SCAN+rVV10 misplaces the f levels of La, so the transitions from or to them are unreliable.", "The lowest plasmon is taken as the first energy at which ε₁ rises through zero with an ε₂ under 2, or under 5 if that zero is sharp. The strongest peak of energy loss can lie far higher. Over 8 eV ε₁ often grazes zero, so the plasmon can be many eV wide, and another zero could have counted. Its energy hasn't been tested against measurement."], "structure": {"cell": {"a": 7.298, "b": 4.161, "c": 7.309, "beta": 108.29}, "sites": [["La", "2m", 0.2386, 0, 0.7546], ["La", "2n", 0.2439, 0.5, 0.2473], ["Rh", "1a", 0, 0, 0], ["P", "1f", 0, 0.5, 0.5], ["S", "1e", 0.5, 0.5, 0], ["S", "1g", 0.5, 0, 0.5]], "relaxed_in": "r²SCAN+rVV10", "starting_structure": "a calculated one from the Alexandria database"}, "values": {"unscreened_plasma_energy_of_free_electrons_eV": 2.36, "least_unscreened_plasma_energy_over_polarisations_eV": 1.51, "polarisation_of_plasmon_and_onset": "in the direction in which the crystal conducts best", "lowest_plasmon_eV": 11.87, "interband_onset_eV": null, "reflectance_percent": {"450 nm": 36, "550 nm": 32, "633 nm": 34, "650 nm": 33}, "permittivity_at_633_nm": {"ε1": 8.4, "ε2": 8.1}, "interband_ε2": {"0.5 eV": 29, "0.75 eV": 18, "1 eV": 8.5, "1.25 eV": 4.7, "1.5 eV": 5.8, "2 eV": 8.4, "3 eV": 9.4, "5 eV": 7.8}, "colour_CIELAB": {"L*": 64, "a*": 2, "b*": -3, "C*": 4}, "sunlight_absorbed_by_an_opaque_piece_percent": 64, "daylight_through_a_10_nm_film_percent": 45, "width_of_hyperbolic_range_eV": 0.0, "absorption_of_a_small_sphere_in_water_um2_per_um3": {"400 to 700 nm": 12, "700 to 1350 nm": 9.4}, "mean_interband_ε2_from_800_to_2500_nm": 12}, "ground_state": {"method": "r²SCAN+rVV10", "program": "dft", "energy_above_hull_meV_per_atom": 98, "magnetic_order": "none"}, "notes_on_the_results": {"notes": ["The free electrons' plasma energy is 2.36 eV (3.1 along b, 2.2 at 54° from a and 1.5 at 35° from c). The plasmon is given for light polarised in the direction in which the crystal conducts best. That polarisation's ε₁ first rises through zero at 1.24 eV, but with an ε₂ of 4.3 that is too damped to count as a plasmon. With such a loss a zero counts only if its width is under a fifth of its energy, and this one's width is 0.30 eV. The lowest zero that is sharp, or has little loss, is the plasmon at 11.87 eV.", "Up to 8 eV, the mean ε₂ of the transitions between bands has local peaks of 9.7 at 2.8 eV and 9.0 at 4.7 eV. For light polarised in the direction in which the crystal conducts best, the ε₂ of the transitions between bands is already over 1 at 0.3 eV, the lowest energy that is looked at, so no onset is given. A clear window, in which it stays under 1 just above the plasmon, is looked for only where the plasmon lies under 5 eV.", "At 633 nm, depending on the polarisation, the reflectance runs from 32 to 36%, a contrast of 4 points.", "Between 0.5 and 5 eV, a small sphere of it in water absorbs with its most prominent peak at 1.16 eV, where its cross-section for each volume is 16 μm² per μm³ and ε is −2.2 + 5.4i for the polarisation that absorbs most. By 5 eV that cross-section has risen further, to 44. The sphere's plasmon needs ε₁ near −3.5 and a small ε₂.", "From 0.3 eV, the lowest energy that is looked at, to 1.23 eV, ε₁ is negative for one polarisation and positive for another, and that is the widest of several such stretches. But to count as hyperbolic it has to be larger in size than ε₂ in both, and no such range is 0.05 eV wide. Within that stretch it comes nearest at 1.07 eV, where ε is −4.2 + 6.6i at 51° from a and 5.8 + 8.8i at 32° from c."]}, "run_times": {"this_property": ["r²SCAN+rVV10 single point with independent-particle optics (8 atoms, 294 k-points, 147-point k-mesh for the optics, 152 bands, k·p interpolation between the k-points): 50 s on 16 vCPUs (Intel Xeon)."]}}